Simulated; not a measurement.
{"formula": "La3RhAg", "space_group": "Cmcm", "property": "electric field gradients and quadrupole couplings", "method": {"name": "r²SCAN", "program": "dft", "known_error": "In our tests on 74 crystals, 83 quadrupole couplings of various elements lay typically 10% from the measured ones, and within 25% four times in five, though small ones can be far off."}, "notes": ["The gradients are for atoms at rest. Vzz is the tensor's principal value of largest size. A coupling is the size of eQVzz/h, for the isotope's tabulated quadrupole moment Q (Stone, IAEA, INDC(NDS)-0833, 2021). A site's number counts its element's sites in the structure's order."], "caution": "Some of these results are doubtful; see the notes after them.", "structure": {"cell": {"a": 4.808, "b": 11.615, "c": 10.481}, "sites": [["La", "4c", 0, 0.0663, 0.25], ["La", "8f", 0, 0.3516, 0.04], ["Rh", "4a", 0, 0, 0], ["Ag", "4c", 0, 0.7726, 0.25]], "relaxed_in": "r²SCAN", "starting_structure": "a calculated one from the Alexandria database"}, "values": {"sites": {"La1": {"Vzz_1e21_V_per_m2": 3.92, "asymmetry": 0.05, "Vzz_axis": "along c", "isotope": "139La", "quadrupole_coupling_size_MHz": 19.5, "highest_NQR_line_MHz": 4.18}, "La2": {"Vzz_1e21_V_per_m2": 9.83, "asymmetry": 0.23, "Vzz_axis": "at 56° to its shortest bond (to Rh)", "isotope": "139La", "quadrupole_coupling_size_MHz": 49.0, "highest_NQR_line_MHz": 10.4}, "Rh": {"Vzz_1e21_V_per_m2": 11.8, "asymmetry": 0.11}, "Ag": {"Vzz_1e21_V_per_m2": 3.05, "asymmetry": 0.96}}}, "ground_state": {"method": "r²SCAN", "program": "dft", "energy_above_hull_meV_per_atom": 32, "magnetic_order": "none"}, "notes_on_the_results": {"notes": ["At Rh and Ag, a coarser mesh of k-points may change the gradient by up to a quarter, or by 0.04 × 10²¹ V/m² where it is small.", "Where the asymmetry is near 1, Vzz's sign and axis say little.", "The remaining notes are on the crystal's structure and ground state.", "Another structure of this formula, one built by analogy with a form of La₃RhSn, in space group Pnma, lies 25 meV per atom below the crystal."]}, "run_times": {"this_property": ["r²SCAN single point with electric field gradients, 2 runs (10 atoms): 18 s (640 k-points) and 33 s (1,512 k-points) on 16 vCPUs (AMD EPYC)."]}}